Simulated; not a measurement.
{"formula": "Ca3Ta2O8", "space_group": "I4_1/a", "property": "Bader charges", "method": {"name": "r²SCAN, with Bader's analysis of the density", "program": "our DFT code", "known_error": "In our tests on over 100 crystals, our DFT code's and VASP's mean charges of an element differed by 0.01 e in the median, and by about 0.3 e at most, in perchlorates, where our DFT code's match a calculation with all the electrons."}, "notes": ["Sites are numbered by element in the order of the structure's list, and are given only where an element's atoms differ by 0.05 e or more.", "A Bader charge is not an oxidation state: in a salt it's usually smaller, and in an alloy it also counts how the atoms share the space.", "Our own script averages the atoms' charges, and gives any maximum of the density on a bond between two like atoms of a non-metal or metalloid to those atoms.", "The values leave out spin–orbit coupling.", "The remaining notes are on the crystal's structure and ground state.", "In a wide-gap oxide of Ti, V, Nb, Ta, Mo or W, the gap in r²SCAN is typically 0 to 15% below the measured edge of absorption, by our tests."], "caution": "The crystal's structure or ground state is in some doubt; see the notes after the results.", "values": {"mean_charges_e": {"Ca": 1.6, "Ta": 2.98, "O": -1.34}, "charges_of_unlike_sites_e": {"Ca1": 1.56, "Ca2": 1.63, "Ca3": 1.6, "O1": -1.37, "O2": -1.34, "O3": -1.31, "O4": -1.36}, "mean_basin_volumes_Å3": {"Ca": 11.9, "Ta": 9.4, "O": 14.5}}, "structure": {"origin_choice": 2, "cell": {"a": 11.668, "c": 10.036}, "sites": [["Ca", "4a", 0, 0.25, 0.125], ["Ca", "4b", 0, 0.25, 0.625], ["Ca", "16f", 0.128, 0.0488, 0.4001], ["Ta", "16f", 0.0806, 0.0565, 0.8742], ["O", "16f", 0.0397, 0.4019, 0.0099], ["O", "16f", 0.0393, 0.4375, 0.7452], ["O", "16f", 0.0546, 0.3869, 0.4437], ["O", "16f", 0.187, 0.4616, 0.2295]], "relaxed_in": "r²SCAN", "starting_structure": "a calculated one from the Materials Project"}, "ground_state": {"method": "r²SCAN", "program": "our DFT code", "energy_above_hull_meV_per_atom": 25, "magnetic_order": "none"}, "notes_on_the_results": {"notes": ["The remaining notes are on the crystal's structure and ground state.", "Learned potentials relaxed some other structures of this formula and put them higher, and DFT didn't calculate them, so one may still be lower."]}, "run_times": {"this_property": ["Our DFT code, r²SCAN single point with Bader charges (52 atoms, 4×4×4 k-mesh): 30 s on 16 vCPUs (AMD EPYC)."]}}